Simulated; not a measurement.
{"film": "amorphous Ga–Zn oxide (Ga:Zn = 1:2)", "defect": "a doubly ionised oxygen vacancy", "series": "Oxygen vacancies in whole cells of amorphous In–Ga–Zn oxides, from film to film", "method": "Plane-wave PAW DFT in our DFT code, at the one k-point (¼, ¼, ¼) and at the film's own fixed lattice. r²SCAN found the structures, with the middle of a smooth cutoff at 330 eV in the searches and then at 540 eV. HSE06, DD-PBE0 and HISS are single points at those structures, at 510 eV. DD-PBE0 has 1/ε∞ = 0.302 of exact exchange, by the film's calculated ε∞, and HISS is a double range-separated hybrid. An even number of electrons was relaxed without spin, and then tested for a lower magnetic state in r²SCAN, but not in the hybrids. \"HSE06, relaxed\" has each structure converged again in HSE06. The search alone was at the k-point (½, ½, ½). A site is named by the metals about its O in the perfect film. A vacancy's site is the O's place that is left over when all O are matched to those by the least movement. The vacancy was relaxed at every O, and again with each near O halfway into it. Further starts came from a learned potential, which relaxed nine hard shakes at every O, and annealed the 16 lowest sites for 16 ps at up to 900 K. The neutral vacancy was relaxed at every O and about the lowest ionised forms, with metals drawn together, but had no anneal of its own, which may raise the level. A neutral form counts only if it keeps its electrons, though one that gives them to the conduction band may lie lower. A minimum or a hop wasn't kept if its atoms that move over 0.5 Å (16 or more, for a neutral form) form a chain across the cell, and so join their own images. A glass can relax for good when it's disturbed. So at low or limiting minima the defect was undone and the film relaxed, and any gain of over 0.05 eV was added back there, and at each minimum that is nearer to that film than to the first. That test can miss a gain, so a low site may still owe some of its depth to one. It can also find a gain that a form hadn't taken, which puts that form too high. A vacancy's O was put back in its own place and in other holes, 24 of them for the lowest sites. A minimum's chain across the cell was counted from the first film. But once the search had ended, up to two refused minima of charge +2 were tested further, if they lay over 0.05 eV under the lowest and had no chain as counted from a film that had relaxed for good. Each was kept if it stayed that low after more tests for a gain, and also after allowing for its change against plain vacancies in a cell four times as large. A gain that those tests found was also added back at any kept minimum that is nearer to its film than to every earlier one. The table's energies are r²SCAN single points at 540 eV on the search's structures. An O's lowest minimum may also be one that the search for hops came upon, and the low sites were searched hardest. The cell's lowest were relaxed again at 540 eV. A linear fit of ours, of the hybrids' energies to interatomic distances, then picked any further minima of charge +2 that a hybrid might put under the lowest, and up to three of those were converged too. One was passed over if it lay in another relaxed film, or if its own or a neighbour's undoing showed a gain in r²SCAN, or by that fit one of over half its depth in a hybrid. No value is the fit's. A formation energy has the Fermi level at the same method's conduction edge, with the atoms at rest, counts O from ½O₂ and H from ½H₂, and has Kumagai and Oba's correction for a charge's images, as the mean over the cell's converged structures at that charge. The level is the Fermi level at which the lowest forms that were found at the two charges tie, wherever they lie in the cell. It's counted from that edge, so one in the gap is negative. Lengths, charges and harmonic wavenumbers are r²SCAN's. In, Ga and Zn count as bonded to O within 2.65, 2.35 and 2.5 Å, and to H within 2.45, 2.2 and 2.25. A bond to O is broken or made if it passes that by 0.15 Å on both sides.", "film's_making": "The film is modelled by 7 cubic, periodic and stoichiometric cells of 156 atoms, with no surface and no hydrogen of their own. A learned potential cooled each from a melt, at 30 K/ps from 1,900 to 700 K, at no pressure. Most compositions were cooled more slowly, but those like this one then tend to crystallise. 1 more of this film's cells was dropped for beginning to crystallise. r²SCAN relaxed the cells to zero pressure, though a cube keeps a shear stress of about 1 GPa, and aged them: it put a vacancy (neutral, and +2) or a proton at each O, or a hydride beside each metal atom, relaxed, undid that and relaxed again, and kept any form that was over 0.04 eV lower with no O–O or metal–metal bond. A wider search can still find lower ones. A sputtered or ALD film isn't made so, and its structure may differ.", "known_errors": "In six cells of different compositions, r²SCAN's search for the ionised vacancy went on with more starts at every O, about 65% more hops and a longer anneal at 1,000 K, which lowered the lowest site in two, by 0.05 and 0.15 eV (2 and 10% of the long-range barrier). None of those cells was of lowered density. A minimum that is nearer to several relaxed films than to the first takes the greatest of their gains, which may be too much. At the search's own sites every method takes r²SCAN's gain, which the lowest has in about a third of the cells. Some of a site's depth in a hybrid may be a gain of the film's that r²SCAN lacks. The remaining tests were of defects at single sites in such films. Forms in five compositions were relaxed again in cells eight times as large, in r²SCAN at the lower cutoff and with no new search. Some bare vacancies then gave their electrons to the band, and fell by 0.4 to 1.5 eV (30% of r²SCAN's gap or more), so the small cell can hold forms that a film wouldn't. They were all three neutral ones whose filled level lay within 0.3 eV of the conduction edge, three of 13 from there to 0.7, and seven of nine at +1 within 0.6, but none of 13 deeper forms. With electrons kept at the defect, 39 levels moved by 0.05 eV (root mean square; 4% of that gap), and 81 formation energies by 0.06, but 20 others, in which more than five atoms move over 0.5 Å, by 0.18 (15%). At the same structures, 16 r²SCAN levels differed in VASP by 0.04 eV, and 40 formation energies by 0.07 (root mean squares; 3 and 5% of the gap). From each method's conduction edge, 29 levels lay on average 0.57 eV higher in r²SCAN than in the RPA with G₀W₀'s edge, and 0.40 higher in HSE06 (19 and 14% of G₀W₀'s gap). DD-PBE0's and HISS's differed from the RPA's by 2 and 5% of it (root mean squares), though their gaps are 17% wider.", "lab_check": "We found no measured thermodynamic level or formation energy of this defect in an amorphous film, so those and their trends with composition are unchecked. In crystalline ZnO, each method makes the vacancy deep, with no stable +1 charge, as is observed. Its filled level's depth there was 32% (1.0 eV) less than its absorption peak's energy in HSE06, which misses our bar of 0.8 eV, and 9 to 11% less in DD-PBE0 and HISS. With no bar set, 53 neutral vacancies' filled levels in amorphous InGaZnO₄ were compared with the mean optical depths of states in two sorts of transistor, which were put down to vacancies only by comparison with DFT. On average HSE06's were 17 and 31% too shallow, DD-PBE0's 36 and 13% too deep, and HISS's within 15%. HSE06's gap of amorphous InGaZnO₄ is 21% under measured ones, and DD-PBE0's and HISS's are 8 to 9% over.", "cell": {"name": "cell 5", "atoms": "Ga24 Zn48 O84", "side_Å": 12.67, "film's_density_g/cm³": 5.14, "defects_per_cm³": "5e+20"}, "table_in_r²SCAN": {"columns": "the O that was taken out and its metals; after a plain relaxation, the O whose place is vacant, the furthest move of an atom in Å and the energy; and the energy of the lowest minimum that was found with the first O's place vacant. Energies are in eV, over the table's lowest.", "rows": ["72 GaZn3 72 1.0 1.99 1.11", "73 GaZn2 73 0.8 0.64 0.48", "74 GaZn3 74 0.5 2.54 2.05", "75 Ga2Zn 75 1.0 1.33 0.65", "76 GaZn3 76 0.9 1.37 0.58", "77 GaZn2 77 1.6 1.96 1.96", "78 Ga2Zn2 78 0.6 2.14 1.66", "79 GaZn3 79 1.0 1.38 1.38", "80 GaZn3 80 0.6 1.73 1.73", "81 Ga2Zn 81 1.4 2.25 2.25", "82 GaZn3 82 1.3 2.38 2.38", "83 GaZn2 83 1.6 1.04 1.04", "84 GaZn3 84 0.8 1.68 1.68", "85 GaZn2 85 1.0 2.91 2.32", "86 Ga2Zn 86 1.1 4.74 3.41", "87 GaZn3 87 0.9 0.69 0.22", "88 GaZn2 88 1.4 1.25 1.25", "89 GaZn2 89 0.8 1.55 1.14", "90 GaZn2 90 0.5 2.87 2.18", "91 GaZn2 91 0.7 2.26 2.26", "92 Ga2Zn 92 1.5 0.59 0.59", "93 Ga2Zn 93 1.2 1.37 0.62", "94 Ga2Zn 94 1.1 2.47 1.98", "95 Zn4 95 1.8 0.82 0.82", "96 Ga2Zn2 96 1.1 0.86 0.45", "97 GaZn3 97 1.7 1.23 1.23", "98 Zn4 98 1.1 2.00 1.83", "99 GaZn3 99 1.3 3.15 3.15", "101 Zn5 101 0.7 1.82 1.82", "102 GaZn2 102 1.5 1.12 1.12", "103 GaZn3 123 2.4 0.98 0.48", "104 GaZn3 104 0.9 1.87 1.43", "105 GaZn2 105 1.1 0.47 0.40", "106 GaZn2 106 1.0 2.42 2.37", "107 Ga3 107 1.1 1.50 1.43", "108 GaZn3 108 1.2 0.93 0.82", "109 Ga2Zn2 109 1.2 2.37 2.37", "110 Zn4 110 1.1 1.80 1.42", "111 GaZn2 73 2.0 0.57 0.75", "112 GaZn3 112 0.9 1.73 1.73", "113 GaZn2 113 1.1 1.33 1.33", "114 Ga2Zn2 92 2.9 0.74 2.96", "115 GaZn3 115 1.1 1.90 1.90", "116 Ga2Zn 116 1.0 2.32 2.18", "117 GaZn2 117 0.8 1.98 1.62", "118 Zn4 118 1.0 1.94 1.77", "119 Ga2Zn 128 1.6 0.52 0.51", "120 Ga2Zn2 120 1.4 1.86 1.86", "121 GaZn3 121 0.9 1.88 1.88", "122 GaZn3 122 1.0 1.68 1.68", "123 GaZn2 123 1.4 0.98 0.91", "124 Zn4 124 1.2 0.95 0.95", "125 Ga2Zn 125 0.6 1.65 1.65", "126 GaZn2 126 0.6 0.94 0.46", "127 Zn4 127 0.9 1.54 1.39", "128 Ga3 128 1.7 0.51 0.36", "129 GaZn3 129 1.0 0.55 0.00", "130 Zn3 130 1.0 1.77 1.77", "131 Ga2Zn2 131 1.6 0.74 0.68", "132 Ga2Zn 132 1.0 2.20 1.65", "133 Ga2Zn 133 1.2 1.07 1.05", "134 GaZn3 134 1.0 2.69 2.69", "135 Zn4 135 0.8 1.57 1.28", "136 Ga2Zn 136 1.4 1.14 1.14", "137 Ga3 137 0.6 1.07 0.42", "138 GaZn3 138 0.9 2.07 2.07", "139 GaZn2 139 1.5 1.53 0.78", "140 Ga2Zn2 140 0.6 1.42 0.34", "141 Ga2Zn 141 1.4 1.10 1.10", "142 GaZn3 142 0.7 1.45 1.25", "143 GaZn3 143 0.9 1.93 1.91", "144 GaZn2 144 1.6 2.36 2.13", "145 GaZn3 145 1.6 2.21 2.01", "146 GaZn2 146 1.0 3.47 0.95", "147 Zn4 147 0.5 0.74 0.74", "148 GaZn2 148 0.9 2.07 1.09", "149 Ga3 149 0.5 2.55 1.43", "150 GaZn2 150 1.1 0.39 0.39", "151 Zn4 151 0.9 1.80 1.56", "152 GaZn3 94 1.6 2.86 none", "153 Ga2Zn 153 1.1 1.58 1.51", "154 GaZn2 154 1.4 1.83 1.11", "155 Ga2Zn 155 0.8 2.33 1.22"], "after_a_plain_relaxation": {"mean_eV": 1.66, "standard_deviation_eV": 0.77, "mean_by_metals_eV": {"Ga3": "1.41 at 4 sites", "Ga2Zn2": "1.45 at 7 sites", "Zn4": "1.46 at 9 sites", "GaZn2": "1.63 at 22 sites", "Ga2Zn": "1.78 at 15 sites", "GaZn3": "1.79 at 24 sites"}}}, "O_whose_plain_relaxation_failed_or_spanned_the_cell": {"GaZn2": 1}, "cell's_gap_eV": {"r²SCAN": 1.56, "HSE06": 2.77, "DD-PBE0": 3.98, "HISS": 3.66, "HSE06, relaxed": 2.79}, "lowest_at_charge_+2": [{"site": "O 129 (GaZn3)", "its_metals_in_the_perfect_film_(and_how_many_O_each_has)": "Ga at 1.84 Å (4 O), Zn at 1.97 Å (4 O), Zn at 2.02 Å (4 O), Zn at 2.09 Å (4 O)", "film's_change": {"furthest_move": "Zn by 1.58 Å", "move_over_0.5_Å": "5 Zn, 4 O and 1 Ga", "bonds_broken": "4 Zn–O", "bonds_made": "1 Ga–O and 5 Zn–O"}, "atoms_within_3.5_Å_xyz": "O -0.56 -1.66 -0.04; Ga -0.76 -0.87 1.55; Zn 0.82 -1.18 -1.31; Zn -0.87 1.41 -2.01; O -1.25 2.27 -0.34; O 0.71 -0.23 2.60; O 2.56 -0.78 -0.41; O 0.54 0.24 -2.67; O -2.37 0.11 1.61; O -2.39 0.22 -1.67; Zn 2.97 0.97 0.14; Zn -2.92 1.20 -0.10", "formation_energy_eV": {"r²SCAN": 2.96, "HSE06": 3.26, "DD-PBE0": 4.36, "HISS": 4.33, "HSE06, relaxed": 3.28}}, {"site": "O 129 (GaZn3)", "its_metals_in_the_perfect_film_(and_how_many_O_each_has)": "Ga at 1.84 Å (4 O), Zn at 1.97 Å (4 O), Zn at 2.02 Å (4 O), Zn at 2.09 Å (4 O)", "film's_change": {"furthest_move": "Zn by 1.56 Å", "move_over_0.5_Å": "4 Zn, 4 O and 1 Ga", "bonds_broken": "4 Zn–O", "bonds_made": "1 Ga–O and 4 Zn–O"}, "atoms_within_3.5_Å_xyz": "O -0.59 -1.66 -0.05; Ga -0.78 -0.87 1.54; Zn 0.81 -1.18 -1.31; Zn -0.89 1.41 -2.01; O -1.26 2.27 -0.34; O 0.69 -0.22 2.58; O 2.55 -0.79 -0.40; O 0.51 0.22 -2.67; O -2.38 0.13 1.60; O -2.42 0.25 -1.68; Zn 2.93 0.97 0.15; Zn -2.95 1.22 -0.11", "formation_energy_eV": {"r²SCAN": 3.01, "HSE06": 3.32, "DD-PBE0": 4.42, "HISS": 4.4, "HSE06, relaxed": 3.33}}], "lowest_at_charge_0,_from_204_starts": [{"site": "O 83 (GaZn2)", "trapped_electrons": {"of_the_highest_filled_level": "Zn with 3 O has 24% (and gains 0.48 e), Ga with 3 O has 21% (and gains 0.68 e)", "closest_of_those_metals": "Zn–Ga at 2.36 Å, against 3.06 in the perfect film"}, "film's_change": {"furthest_move": "Zn by 1.50 Å", "move_over_0.5_Å": "2 Zn", "bonds_broken": "1 Zn–O", "bonds_made": "1 Ga–O and 3 Zn–O"}, "atoms_within_3.5_Å_xyz": "Zn 0.66 1.24 0.05; Ga 0.24 -0.65 1.40; O 0.01 -2.47 0.79; O -0.49 -1.80 -2.13; O 2.06 1.75 -1.31; O -0.39 2.87 -0.83; O 2.17 -0.79 2.01; O -3.06 -0.46 0.28; O -0.96 -0.68 2.88; Ga -0.96 -2.93 -0.73; O 1.89 2.08 1.61; O 2.63 -1.31 -1.40; Zn 1.23 -1.41 -2.82; Zn 3.11 -1.52 0.47", "formation_energy_eV": {"r²SCAN": 2.98, "HSE06": 2.91, "DD-PBE0": 3.06, "HISS": 3.43, "HSE06, relaxed": 2.91}}, {"site": "O 110 (Zn4)", "trapped_electrons": {"of_the_highest_filled_level": "Zn with 3 O has 14% (and gains 0.42 e), Zn with 3 O has 13% (and gains 0.41 e), Zn with 3 O has 13% (and gains 0.39 e)", "closest_of_those_metals": "Zn–Zn at 2.43 Å, against 2.88 in the perfect film"}, "film's_change": {"furthest_move": "O by 0.96 Å", "move_over_0.5_Å": "1 O and 1 Zn", "bonds_broken": "1 Zn–O"}, "atoms_within_3.5_Å_xyz": "Zn 1.19 0.24 -0.89; Zn -1.28 -0.45 -0.97; Zn 0.46 -1.72 0.36; O 1.74 2.04 -0.21; O -0.78 -1.66 2.02; O -2.25 1.24 -1.31; Zn 0.43 2.69 1.07; O 0.69 0.67 -2.77; Zn -1.05 0.13 2.84; O 3.07 -0.36 -0.44; O -2.18 -2.28 -0.85; O -0.73 2.12 2.39; Zn -2.38 -2.19 1.04; O -1.51 -0.61 -3.04; O 1.99 -2.30 1.62; Zn -1.17 1.40 -2.95", "formation_energy_eV": {"r²SCAN": 3.18, "HSE06": 3.04, "DD-PBE0": 3.16, "HISS": 3.45, "HSE06, relaxed": 3.03}}], "level_(+2/0)_from_the_conduction_edge_eV": {"r²SCAN": 0.01, "HSE06": -0.18, "DD-PBE0": -0.65, "HISS": -0.45, "HSE06, relaxed": -0.19}, "methods_agree_on_its_sign": false, "notes": ["The defect was undone at 50 minima of charge +2, and the film gained under 0.05 eV at each."], "run_times": ["rough r²SCAN relaxations of a search, in our DFT code, 81 runs (155 to 156 atoms): 55 to 2,502 s each on 4 vCPUs (AMD EPYC, Intel Xeon).", "relaxations with a learned potential, and not DFT, 2 runs (155 atoms): 64 to 77 s each on one shared H100.", "anneals by molecular dynamics, and relaxations with a learned potential, and not DFT, 2 runs (155 atoms): 324 to 376 s each on one shared H100.", "r²SCAN single points at the search's sites, with the search for lower states, in our DFT code, 6 runs (155 atoms): 46 to 82 s each on one H100.", "rough r²SCAN relaxations of a search, in our DFT code, 26 runs (155 atoms): 341 to 1,049 s each on 8 vCPUs (AMD EPYC 9755).", "r²SCAN relaxation and single point, in our DFT code, 2 runs (155 atoms): 15 to 18 s each on one H100.", "single points in HSE06, DD-PBE0, HISS, with the search for lower states, in our DFT code, 15 runs (155 to 156 atoms): 35 to 44 s each on one H100.", "HSE06 relaxation and single point, in our DFT code, 7 runs (155 to 156 atoms): 19 to 35 s each on one H100.", "r²SCAN relaxation and single point, in our DFT code, 5 runs (155 to 156 atoms): 117 to 353 s each on 8 vCPUs (AMD EPYC, AMD EPYC 9755).", "single points in r²SCAN, HSE06, DD-PBE0, HISS, with the search for lower states, in our DFT code (156 atoms): 116 s on one H100.", "single points in HSE06, with the search for lower states, in our DFT code (156 atoms): 42 s on one H100.", "the whole cell's rough r²SCAN force constants, by finite differences, in our DFT code, 12 runs (155 atoms): 95 to 124 s each on one H100.", "r²SCAN saddle search and single point, in our DFT code, 8 runs (155 atoms): 286 to 470 s each on 8 vCPUs (AMD EPYC 9755).", "HSE06 saddle search and single point, in our DFT code, 8 runs (155 atoms): 22 to 42 s each on one H100.", "the molecule O₂ in each method, in our DFT code (2 atoms): 43 s on one H200."]}